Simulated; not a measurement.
{"formula": "Sc2Zn3Al3", "space_group": "Amm2", "property": "optical response and colour of a metal", "method": {"name": "r²SCAN", "program": "dft", "known_error": "In our tests on 21 metals, its reflectance near 633 nm missed the measured one by 4 percentage points in the median, but by 19 to 28 in copper, TiN and AuAl₂, and in an earlier test by 38 in VN."}, "notes": ["The spectrum is that of independent particles, without local fields or spin–orbit coupling. The free electrons' damping isn't calculated, but taken as 0.1 eV. The transitions between bands are smeared by 0.1 eV, and their lifetimes, which would smooth peaks and dips, are left out.", "A reflectance is a flat surface's at normal incidence, and the colour is that of its mirror reflection in daylight. They and ε are means over polarisations. The film is free-standing and has that mean ε, and the sunlight is AM1.5G. The sphere is far smaller than the wavelength, and a value for a range is a mean over photon energy.", "The lowest plasmon is taken as the first energy at which ε₁ rises through zero with an ε₂ under 2, or under 5 if that zero is sharp. The strongest peak of energy loss can lie far higher. Over 8 eV ε₁ often grazes zero, so the plasmon can be many eV wide, and another zero could have counted. Its energy hasn't been tested against measurement."], "caution": "The crystal's structure or ground state is in some doubt; see the notes after the results.", "structure": {"cell": {"a": 4.55, "b": 5.805, "c": 10.047}, "sites": [["Sc", "2a", 0, 0, 0], ["Sc", "2b", 0.5, 0, 0.3391], ["Zn", "2a", 0, 0, 0.5105], ["Zn", "4e", 0.5, 0.244, 0.5903], ["Al", "2b", 0.5, 0, 0.8281], ["Al", "4d", 0, 0.2404, 0.7465]], "relaxed_in": "r²SCAN", "starting_structure": "a calculated one from the Open Quantum Materials Database"}, "values": {"unscreened_plasma_energy_of_free_electrons_eV": 4.52, "least_unscreened_plasma_energy_over_polarisations_eV": 4.19, "polarisation_of_plasmon_and_onset": "along a", "lowest_plasmon_eV": 14.57, "interband_onset_eV": null, "reflectance_percent": {"450 nm": 53, "550 nm": 60, "633 nm": 59, "650 nm": 60}, "permittivity_at_633_nm": {"ε1": -4.4, "ε2": 23}, "interband_ε2": {"0.5 eV": 69, "0.75 eV": 44, "1 eV": 39, "1.25 eV": 33, "1.5 eV": 33, "2 eV": 23, "3 eV": 15, "5 eV": 11}, "plasmonic_quality_−ε1/ε2_at_633_nm": 0.19, "colour_CIELAB": {"L*": 81, "a*": -1, "b*": 6, "C*": 6}, "sunlight_absorbed_by_an_opaque_piece_percent": 37, "daylight_through_a_10_nm_film_percent": 21, "width_of_hyperbolic_range_eV": 0.0, "absorption_of_a_small_sphere_in_water_um2_per_um3": {"400 to 700 nm": 15, "700 to 1350 nm": 4.4}, "mean_interband_ε2_from_800_to_2500_nm": 40}, "ground_state": {"method": "r²SCAN", "program": "dft", "energy_above_hull_meV_per_atom": 52, "magnetic_order": "none"}, "notes_on_the_results": {"notes": ["The free electrons' plasma energy is 4.52 eV (4.9 along a, 4.4 along b and 4.2 along c). The plasmon is given for light polarised along a, where the crystal conducts best. That polarisation's ε₁ first rises through zero at 2.51 eV, but with an ε₂ of 14 that is too damped to count as a plasmon. The lowest zero that is sharp, or has little loss, is the plasmon at 14.57 eV.", "For light polarised along a, the ε₂ of the transitions between bands is already over 1 at 0.3 eV, the lowest energy that is looked at, so no onset is given. A clear window, in which it stays under 1 just above the plasmon, is looked for only where the plasmon lies under 5 eV.", "At 633 nm, depending on the polarisation, it reflects 55% along a, 62% along b and 62% along c, a contrast of 7 points.", "The absorption of a small sphere of it in water has no strong, clear peak between 0.5 and 5 eV, but rises to 48 μm² per μm³ by 5 eV. The sphere's plasmon needs ε₁ near −3.5 and a small ε₂.", "From 2.51 eV to 3.11 eV, ε₁ is negative for one polarisation and positive for another, and that is the widest of several such stretches. But to count as hyperbolic it has to be larger in size than ε₂ in both, and no such range is 0.05 eV wide. Within that stretch it comes nearest at 2.80 eV, where ε is 3.5 + 17i along a, −4.7 + 14i along b and −4.0 + 13i along c.", "The remaining notes are on the crystal's structure and ground state.", "Another structure of this formula, one from Alexandria in space group Pmmm, lies 25 meV per atom below the crystal."]}, "run_times": {"this_property": ["r²SCAN single point with independent-particle optics (8 atoms, 504 k-points, 252-point k-mesh for the optics, 85 bands, k·p interpolation between the k-points): 88 s on 4 vCPUs (Intel Xeon)."]}}